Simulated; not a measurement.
{"formula": "Sr2Rh4InGe3", "space_group": "P-4m2", "property": "relaxed structure and formation energy", "method": {"name": "r²SCAN", "program": "dft", "known_error": "On alloys and other crystals with few anions or none in our tests, it missed measured formation enthalpies by 0.05 eV per atom and volumes by 1.5% on average. Its competing phases and elements may have used any of our builds. Put on one zero, their energies agreed within 0.13 meV per atom in nine of ten, but about one magnetic run in fifty ended in another state."}, "notes": ["A learned potential took the relaxation's first steps, and DFT finished it. No distortion of lower symmetry was looked for, except any that an order of spins or orbitals brings, so the crystal may be unstable against one.", "The hull is built from a list of measured and predicted phases of these elements, in the same method. Most of those were relaxed by a learned potential and then loosely by DFT, which in a few left the potential's cell as it was.", "In our tests the cohesive energies of 22 transition metals missed by 0.4 eV per atom on average, and a compound carries its elements' errors in proportion.", "The states at the Fermi level are averaged over about 0.1 eV.", "A label such as Rh1 counts that element's sites, in the structure's order.", "The formation energy is relative to fcc Sr (ferromagnetic in r²SCAN, unlike the real metal; the moments lower that metal by about 8 meV per Sr atom), fcc Rh, tetragonal In and diamond Ge.", "Our list of phases has no other structure of this formula, so none was compared."], "values": {"formation_energy_eV_per_atom": -0.717, "energy_above_hull_meV_per_atom": 69, "cohesive_energy_eV_per_atom": 4.66, "band_gap_eV": 0.0, "states_at_fermi_level_per_eV_per_atom": 0.46, "unenhanced_sommerfeld_coefficient_mJ_per_K2_per_mol_of_atoms": 1.08, "density_g_per_cm3": 7.86, "volume_Å3_per_atom": 19.43, "magnetic_order": "none", "dimensions_of_bonding": 3, "is_polar": false, "nearest_neighbours_Å": {"Rh–Ge": 2.49, "Rh–In": 2.62, "Sr–Rh": 3.27}, "neighbours": {"Sr": "8 Rh (4 at 3.27 and 4 at 3.34 Å), 6 Ge (4 at 3.32 and 2 at 3.44 Å) and 2 In at 3.44 Å [1 more Ge at 3.80 Å]", "Rh1 and Rh2": "4 Ge at 2.49 Å, 4 Rh at 3.05 Å and 4 Sr at 3.34 Å", "Rh3": "3 Ge (1 at 2.49 and 2 at 2.62 Å), 2 In at 2.62 Å and 4 Sr at 3.27 Å", "In": "4 Rh at 2.62 Å, 4 Ge at 3.05 Å and 4 Sr at 3.44 Å [distorted cuboctahedron]", "Ge1": "4 Rh at 2.62 Å, 4 In at 3.05 Å and 4 Sr at 3.44 Å [distorted cuboctahedron]", "Ge2": "5 Rh at 2.49 Å and 4 Sr at 3.32 Å [1 more Sr at 3.80 Å]"}, "shortest_distances_of_other_pairs_Å": {"Ge–Ge": 3.94}, "lowest_mixture_of_other_formulas": [{"formula": "SrRh2Ge2", "space_group": "I4/mmm", "share_of_atoms": 0.5, "formation_energy_eV_per_atom": -0.85, "structure_is_from": "the Materials Project"}, {"formula": "SrRh2InGe", "space_group": "P4/nmm", "share_of_atoms": 0.5, "formation_energy_eV_per_atom": -0.721, "structure_is_by_analogy": true}], "energy_above_that_mixture_meV_per_atom": 69}, "structure": {"cell": {"a": 4.311, "c": 10.455}, "sites": [["Sr", "2g", 0, 0.5, 0.2439], ["Rh", "1a", 0, 0, 0], ["Rh", "1b", 0.5, 0.5, 0], ["Rh", "2g", 0, 0.5, 0.6425], ["In", "1c", 0.5, 0.5, 0.5], ["Ge", "1d", 0, 0, 0.5], ["Ge", "2g", 0, 0.5, 0.8807]], "relaxed_in": "r²SCAN", "before_relaxation": {"source": "a calculated one from the Alexandria database", "space_group": "P-4m2", "cell": {"a": 4.342, "c": 10.568}, "sites": [["Sr", "2g", 0, 0.5, 0.2428], ["Rh", "1a", 0, 0, 0], ["Rh", "1b", 0.5, 0.5, 0], ["Rh", "2g", 0, 0.5, 0.6431], ["In", "1c", 0.5, 0.5, 0.5], ["Ge", "1d", 0, 0, 0.5], ["Ge", "2g", 0, 0.5, 0.8804]]}}, "notes_on_the_results": {"notes": ["No lower state came from starting with parallel or opposed spins."]}, "run_times": {"relaxation_and_ground_state": ["The learned potential PET-MAD, first guess at the structure, which DFT may not use (10 atoms): 14 s on 4 vCPUs (AMD EPYC).", "r²SCAN single point, 8 runs (10 atoms): from 13 s (192 k-points, light settings) to 34 s (192 k-points, spin-polarised, light settings) on 4 vCPUs (AMD EPYC), summing to 2.7 min.", "r²SCAN single point, 4 runs (20 atoms, spin-polarised, light settings): from 20 s (98 k-points) to 32 s (96 k-points) on 16 vCPUs (AMD EPYC), summing to 98 s.", "r²SCAN relaxation (10 atoms, 196 k-points, 5 steps): 31 s on 4 vCPUs (AMD EPYC).", "r²SCAN single point with band energies (10 atoms, 256 k-points, bands at 115 k-points): 9 s on 16 vCPUs (AMD EPYC).", "Together these used 42 vCPU-minutes."]}}